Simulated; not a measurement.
{"formula": "Mn2TiSe6", "space_group": "C2/m", "property": "orbital make-up of the electronic states", "method": {"name": "r²SCAN+rVV10, with Löwdin's projections of the states", "program": "our DFT code", "known_error": "In our tests on 61 crystals, our DFT code and VASP agreed within 0.05 eV on a centre and 1 point on a share nine times in ten, but another choice of orbitals often changes a share by 10 to 60% of itself, and typically moves a centre by 0.1 eV, or by 0.3 for an early metal's d and 0.7 for a metal's p."}, "notes": ["Our DFT code projects the states on free atoms' orbitals, made orthogonal by Löwdin's method, and our own script averages over energy, so counts and shares are approximate.", "A shell's centre is the mean energy of the middle 80% of its filled states, over all its element's atoms, and its marks are the means around their 10% and 90% points. Its count includes its share of the bonds, so a formally empty shell has one too.", "Energies are from the Fermi level, and states are counted down to −12 eV, or −17 for Ti 3d and Se 4p. A shell may have gaps between its marks, so its centre is a mean and needn't be a level. Weight in a distant band can pull a mark far out, and the centre too.", "Densities of states are of both spins, and are converged to about 5%, except beside narrow peaks and in dips. Those at the Fermi level are averaged over about 0.1 eV, so beside a steep edge they take in its tail.", "The rest of the states lies in shells that aren't named, such as most elements' outer s, or in no orbital, as between the atoms. Most metals' empty p shells aren't projected on, so their neighbours' counts and shares take in part of that weight.", "These states are calculated without spin–orbit coupling, which would split Se 4p.", "The remaining notes are on the crystal's structure and ground state.", "r²SCAN+rVV10 can give a metal moments that are too large, or that the real one lacks, and can choose the wrong order."], "caution": "The crystal's structure or ground state is in some doubt; see the notes after the results.", "structure": {"cell": {"a": 15.709, "b": 3.538, "c": 7.42, "beta": 107.02}, "sites": [["Mn", "4i", 0.3351, 0, 0.6704], ["Ti", "2a", 0, 0, 0], ["Se", "4i", 0.1697, 0, 0.0986], ["Se", "4i", 0.1705, 0, 0.5658], ["Se", "4i", 0.5001, 0, 0.7528]], "relaxed_in": "r²SCAN+rVV10", "starting_structure": "a calculated one from the Alexandria database"}, "values": {"filled_shells": {"Mn 3d": {"electrons_per_atom": 5.3, "centre_eV": -3.85, "lower_mark_eV": -5.2, "upper_mark_eV": -2.3}, "Ti 3d": {"electrons_per_atom": 2.6, "centre_eV": -3.15, "lower_mark_eV": null, "upper_mark_eV": -1.5}, "Se 4p": {"electrons_per_atom": 4.5, "centre_eV": -3.31, "lower_mark_eV": -5.4, "upper_mark_eV": -1.4}}, "states_at_the_fermi_level_per_eV_per_atom": 0.096, "mean_states_per_eV_per_atom_in_ranges_from_the_fermi_level": {"−1.5 to 0 eV": 0.28, "−0.3 to 0 eV": 0.076, "0 to 0.3 eV": 0.56, "0 to 1.5 eV": 0.99}, "shares_at_the_fermi_level_percent": {"Se 4p": 44, "Mn 3d": 26, "Ti 3d": 26, "the rest": 4}, "states_at_the_fermi_level_per_eV_per_atom_of_its_element": {"Mn 3d": 0.11, "Ti 3d": 0.22, "Se 4p": 0.064}}, "ground_state": {"method": "r²SCAN+rVV10", "program": "our DFT code", "energy_above_hull_meV_per_atom": 17, "magnetic_order": "antiferromagnetic"}, "notes_on_the_results": {"notes": ["Part of Ti 3d lies far down, among the s bands, which pull its lower mark down to −7.6 eV, so that isn't given as a value.", "Within 1.5 eV of the Fermi level the density of states, per eV and atom and averaged over about 0.1 eV, is highest (1.66) at +1.30 eV. Within 1.5 eV of the Fermi level it is lowest (0.067) at −0.10 eV.", "The remaining notes are on the crystal's structure and ground state.", "The ground state's bands, in r²SCAN+rVV10, touch or overlap only slightly, and that functional can close a real gap."]}, "run_times": {"this_property": ["Our DFT code, r²SCAN+rVV10 single point with density of states (18 atoms, 150 k-points, 855-point k-mesh for the density of states, spin-polarised): 2.9 min on 16 vCPUs (AMD EPYC)."]}}